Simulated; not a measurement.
{"material": "ZrO2 with Al on 6.25% of the cation sites and compensating vacancies on 1.56% of the O sites, as a (001) film at +1% biaxial strain", "series": ["Fluorite oxides with 2 Al on cation sites and 1 anion vacancy, in a cell of 32 formula units, as a (001) film at +1% strain: the host changes", "ZrO2 with 2 Al on cation sites and 1 anion vacancy, in a cell of 32 formula units, as a (001) film: the strain changes", "ZrO2 with 2 X on cation sites and 1 anion vacancy, in a cell of 32 formula units, as a (001) film at +1% strain: the element X changes"], "method": "Plane-wave PAW DFT in our DFT code, with static nuclei, in a neutral periodic cell of 32 formula units, Zr30Al2O63. Structures were searched with the learned potential PET-MAD, which also proposed the steps, and relaxed on r²SCAN+rVV10's forces at the k-point (¼, ¼, ¼). Values in r²SCAN, PBEsol and LDA are each relaxed again in that functional, on its own lattice, and HSE06's are single points on the r²SCAN+rVV10 structures. Energies, gaps and charges are taken on four k-points that include Γ, after a search for lower electronic states, which also tries spin in the main method, and in the others if the gap is narrow. A gap is between the last filled and the first empty level there, a defect's included. The smooth cutoff is centred at 570 eV, or 510 eV in HSE06. The film is a bulk cell with no surfaces, whose plane is held at this strain from the same composition's stress-free polar phase (positive is tensile). It can stretch and shear out of that plane. The polar phase's long axis is a, its polar and spacer layers alternate along b, and its polar axis is c. Space groups are those of the pure oxides. The starting state was tested for a plateau by relaxing its atoms further, towards 0.001 eV/Å, and then its cell if they moved, and any fall of over 0.5 meV per formula unit was kept. The reversed states and any minimum on a route weren't tested so. The cations are in one fixed quasi-random arrangement. Coordinations are Hoppe's effective ones, with their weighted bond lengths. The dopants' and vacancies' sites aren't searched again in the reversed state, so it can differ in energy. Uniform reversal is a climbing elastic band on which the rows of anions along c are held in step, as is the ions' net shift along a and b. The atoms are otherwise free. A barrier is its top over the starting state. That top wasn't tested for a second unstable direction, so a lower way may lie beside it. The polarisation is half the charge that a reversal moves along c, by Berry phases. Those phases, and the images' and the reversed state's energies, are at (¼, ¼, ¼). The steepest slope is the field along c at which the band's own path would run downhill throughout. Nothing is relaxed in a field, so it only estimates the intrinsic coercive field. Real films switch by nuclei and moving walls, at lower fields. The free path holds no atoms, and its barrier depends on the cell's size. It was searched with PET-MAD, on which its way between the saddles rests. The other methods have only the saddle that is highest in the main one.", "known_errors": ["The checks against measurements give mean differences, for r²SCAN+rVV10 unless another method is named. Our marks were set beforehand. A value's is in brackets, and changes between compositions or stresses have to be within 50% of their size, with 80% going the right way.", "The polarisation by the tetragonal route, against spontaneous ones inferred from Y-doped HfO2 films: 12% off on 3 values (mark 20%). This met our marks.", "That polarisation, against √3 times the remanent one of (111) HfO2 films with Ce, Y or Zr: 2.1 times as large on 5 values (mark 20%); the changes are 46% off; 2 of 2 go the right way. This missed our marks. A remanent value counts only the part of a film that is polar and switches.", "The steepest slope of a uniform reversal's energy against its polarisation, on the route where it's least, against the coercive fields along c of (111) HfO2 films with Ce, Y or Zr: 7.7 times as large on 5 values (mark 50%). This missed our marks. Films switch by nuclei and moving walls.", "Barriers have no measured values. Other dopants weren't checked, nor the effects of vacancies or strain.", "VASP's r²SCAN+rVV10 differs by 4% on 22 barriers (of 74 meV per formula unit on average).", "In undoped crystals, on 24 barriers (of 106 meV per formula unit on average), the differences from the RPA are 5% for r²SCAN+rVV10, 7% for r²SCAN, 5% for PBEsol, 9% for LDA and 12% for HSE06.", "The free path is searched twice, the second time harder, and the lower sound one is kept. ", "Our DFT code warns that the Berry phases' mesh is coarse, but 2×2×4 k-points changed 15 polarisations by 0.3% at most.", "Another quasi-random arrangement of the dopants changed 48 uniform barriers by 11% on average, and 37 meV per formula unit at most."], "doubts": ["Some of these results are doubtful; see the notes after them."], "starting_state": {"r²SCAN+rVV10": {"a_b_c_A": [5.309, 5.094, 5.04], "angles_deg": [90.4, 90.1, 90.0], "volume_per_cation_site_A3": 34.08, "by_element": {"Al": {"coordination": 4.9, "bond_A": 1.893, "bader_charge_e": 2.59}, "Zr": {"coordination": 6.4, "bond_A": 2.141, "bader_charge_e": 2.69}, "O": {"coordination": 3.2, "bond_A": 2.121, "bader_charge_e": -1.36}}, "mean_anion_shifts_from_fluorite_A": {"tetragonal_along_a": 0.369, "polar_along_c": 0.213, "antipolar_along_c": 0.228}, "mean_stress_in_the_plane_GPa": 3.9}, "gap_eV": {"r²SCAN+rVV10": 3.99, "HSE06": 5.1}}, "uniform_reversal": {"by the tetragonal structure": {"motion": "The threefold oxygens go back through their fluorite sites, and the same layers end polar.", "no_band_to_a_reversed_state": "In r²SCAN+rVV10 the reversed state relaxed to a structure nearer to the tetragonal phase. It ended 0.23 Å rms from the pure tetragonal phase, with 0 atoms over 0.7 Å from its sites, and 12% of the way to the monoclinic phase.", "r²SCAN+rVV10": {"tetragonal_minimum": "a distorted one, in which only 42% of the Hf and Zr that could have eight bonds keep them", "anions'_mean_travel_against_the_cations_A": 0.196, "effective_charge_of_an_anion_over_that_travel_e": -1.92, "images": {"charge_switched_uC_per_cm2": [0.0, 6.1, 12.4, 19.0, 25.9, 31.5, 35.0], "energy_meV_per_formula_unit": [0.0, 3.6, 10.2, 12.9, 9.6, 3.1, -0.3], "largest_force_left_eV_per_A": 0.03}}, "top": {"r²SCAN+rVV10": {"a_b_c_A": [5.309, 5.094, 5.048], "angles_deg": [89.8, 88.3, 90.0], "volume_per_cation_site_A3": 34.12, "by_element": {"Al": {"coordination": 4.1, "bond_A": 1.836, "bader_charge_e": 2.59}, "Zr": {"coordination": 6.1, "bond_A": 2.13, "bader_charge_e": 2.69}, "O": {"coordination": 3.0, "bond_A": 2.107, "bader_charge_e": -1.36}}, "mean_anion_shifts_from_fluorite_A": {"tetragonal_along_a": 0.344, "polar_along_c": 0.104, "antipolar_along_c": 0.108}, "mean_stress_in_the_plane_GPa": 3.4}, "gap_eV": {"r²SCAN+rVV10": 4.09, "HSE06": 5.21}}}, "with the layers changing roles": {"motion": "The spacer layers turn polar as the polar ones turn into spacers. Halfway is the Pbcn structure, or the tetragonal one where the antipolar shift vanishes.", "barrier_meV_per_formula_unit": {"r²SCAN+rVV10": 17.9, "PBEsol": 16.4, "LDA": 21.3, "HSE06": 13.3}, "HSE06_along_the_band": {"about": "The r²SCAN+rVV10 top is image 13, where the start is 0. HSE06 was run on each inner image whose r²SCAN+rVV10 energy over the start is positive and exceeds 80% of HSE06's at that top, and its highest counts as its top. Its own path wasn't relaxed.", "energy_by_image_meV_per_formula_unit": {"3": 11.2, "4": 13.3, "5": 12.7, "6": 10.2, "7": 7.3, "8": 4.4, "12": 4.2, "13": 10.2, "14": 11.2, "the band's end": 12.2}}, "polarisation_uC_per_cm2": {"r²SCAN+rVV10": 36.1, "PBEsol": 37.8, "LDA": 40.1}, "steepest_slope_as_a_field_there_and_back_MV_per_cm": {"LDA": [6.8, 3.6]}, "reversed_state's_energy_meV_per_formula_unit": {"r²SCAN+rVV10": 15.9, "PBEsol": 15.3, "LDA": 18.8}, "no_field": "In r²SCAN+rVV10 and PBEsol the band takes another way, or is too irregular for one.", "antipolar_shift_near_halfway_A": {"r²SCAN+rVV10": 0.05, "PBEsol": 0.01, "LDA": 0.05}, "r²SCAN+rVV10": {"note": "A structure on the way lies below both polar states, so they're only metastable against it.", "anions'_mean_travel_against_the_cations_A": 0.403, "effective_charge_of_an_anion_over_that_travel_e": -1.94, "images": {"charge_switched_uC_per_cm2": [0.0, 5.5, 11.2, 16.8, 22.0, 27.7, 33.6, 37.2, 39.2, 40.7, 39.5, 46.3, 54.7, 60.6, 66.3, 72.1], "energy_meV_per_formula_unit": [0.0, 2.6, 7.9, 12.5, 14.4, 12.6, 9.5, 10.0, 11.2, 5.2, -6.4, 2.1, 15.9, 18.1, 17.3, 15.9], "largest_force_left_eV_per_A": 0.08}}, "top": {"r²SCAN+rVV10": {"a_b_c_A": [5.309, 5.094, 5.067], "angles_deg": [90.1, 86.5, 90.0], "volume_per_cation_site_A3": 34.2, "by_element": {"Al": {"coordination": 4.8, "bond_A": 1.886, "bader_charge_e": 2.59}, "Zr": {"coordination": 6.1, "bond_A": 2.126, "bader_charge_e": 2.69}, "O": {"coordination": 3.1, "bond_A": 2.108, "bader_charge_e": -1.36}}, "mean_anion_shifts_from_fluorite_A": {"tetragonal_along_a": 0.363, "polar_along_c": -0.125, "antipolar_along_c": 0.168}, "mean_stress_in_the_plane_GPa": 1.7}, "gap_eV": {"r²SCAN+rVV10": 4.0, "HSE06": 5.11}}}, "across the cation planes": {"motion": "The threefold oxygens go on through a plane of cations, by the Pbcm structure. That moves charge the opposite way to the other two routes.", "barrier_meV_per_formula_unit": {"r²SCAN+rVV10": 143.0, "r²SCAN": 160.2, "PBEsol": 140.8, "LDA": 131.0, "HSE06": 179.8}, "polarisation_uC_per_cm2": {"r²SCAN+rVV10": 74.9, "r²SCAN": 76.5, "PBEsol": 73.4, "LDA": 72.4}, "steepest_slope_as_a_field_there_and_back_MV_per_cm": {"r²SCAN+rVV10": [16.6, 13.0], "r²SCAN": [17.6, 14.4], "PBEsol": [16.7, 13.4], "LDA": [17.1, 13.6]}, "reversed_state's_energy_meV_per_formula_unit": {"r²SCAN+rVV10": 14.7, "r²SCAN": 13.9, "PBEsol": 12.9, "LDA": 13.9}, "r²SCAN+rVV10": {"anions'_mean_travel_against_the_cations_A": 0.796, "effective_charge_of_an_anion_over_that_travel_e": -2.03, "images": {"charge_switched_uC_per_cm2": [0.0, 8.6, 19.4, 34.6, 53.2, 76.9, 95.6, 114.2, 129.7, 141.9, 149.7], "energy_meV_per_formula_unit": [0.0, 7.7, 37.1, 87.2, 124.6, 142.9, 130.0, 94.6, 52.5, 23.1, 14.7], "largest_force_left_eV_per_A": 0.04}}, "top": {"r²SCAN+rVV10": {"a_b_c_A": [5.309, 5.094, 4.916], "angles_deg": [89.7, 90.0, 90.0], "volume_per_cation_site_A3": 33.24, "by_element": {"Al": {"coordination": 5.2, "bond_A": 1.938, "bader_charge_e": 2.59}, "Zr": {"coordination": 6.3, "bond_A": 2.149, "bader_charge_e": 2.67}, "O": {"coordination": 3.1, "bond_A": 2.121, "bader_charge_e": -1.36}}, "mean_anion_shifts_from_fluorite_A": {"tetragonal_along_a": 0.366, "polar_along_c": 0.608, "antipolar_along_c": 0.607}, "mean_stress_in_the_plane_GPa": 6.8}, "gap_eV": {"r²SCAN+rVV10": 3.76, "HSE06": 4.88}}}}, "easiest_uniform_route": {"r²SCAN+rVV10": "with the layers changing roles", "PBEsol": "with the layers changing roles", "LDA": "with the layers changing roles", "HSE06": "with the layers changing roles"}, "lowest_free_path_found": {"search": "PET-MAD relaxed 8 paths, towards 2 reversed states. The one that was kept, by its r²SCAN+rVV10 top, began as the route with the layers changing roles, taken as a moving front. It has 2 high summits in PET-MAD, of which r²SCAN+rVV10 refined 1.", "barrier_meV_per_formula_unit": {"r²SCAN+rVV10": 16.7, "r²SCAN": 11.1, "LDA": 19.4}, "PET-MAD": {"deepest_well_on_the_way_under_both_polar_states_meV_per_formula_unit": 24}, "r²SCAN+rVV10": {"barrier_eV_per_cell": 0.53, "barrier_over_the_lowest_uniform_one": 0.93, "rows_of_oxygen_at_the_top": {"under a fifth of the way": 0, "on their way": 5, "over four fifths of the way": 11}}, "top": {"r²SCAN+rVV10": {"a_b_c_A": [5.309, 5.094, 5.064], "angles_deg": [90.1, 86.7, 90.0], "volume_per_cation_site_A3": 34.19, "by_element": {"Al": {"coordination": 4.9, "bond_A": 1.893, "bader_charge_e": 2.59}, "Zr": {"coordination": 6.2, "bond_A": 2.129, "bader_charge_e": 2.69}, "O": {"coordination": 3.1, "bond_A": 2.111, "bader_charge_e": -1.36}}, "mean_anion_shifts_from_fluorite_A": {"tetragonal_along_a": 0.363, "polar_along_c": -0.133, "antipolar_along_c": 0.17}, "mean_stress_in_the_plane_GPa": 2.1}, "gap_eV": {"r²SCAN+rVV10": 4.0, "HSE06": 5.11}}}, "changes": {"from": "ZrO2 with Al on 6.25% of the cation sites and compensating vacancies on 1.56% of the O sites, as a (001) film at 0% biaxial strain", "the barrier to uniform reversal with the layers changing roles, in meV per formula unit": {"r²SCAN+rVV10": -5.3, "PBEsol": -7.7, "HSE06": -7.7, "methods_agree_on_the_sign": "yes among these, but there is no value in r²SCAN and LDA", "note": "The other case's record lists a doubt on this."}, "the barrier to uniform reversal across the cation planes, in meV per formula unit": {"r²SCAN+rVV10": 11.0, "r²SCAN": 13.6, "PBEsol": 9.3, "LDA": 4.7, "HSE06": 14.3, "methods_agree_on_the_sign": "yes"}, "the barrier on the lowest free path found, in meV per formula unit": {"r²SCAN+rVV10": -4.1, "r²SCAN": -7.9, "LDA": -2.9, "methods_agree_on_the_sign": "yes among these, but there is no value in PBEsol"}, "the polarisation that reverses across the cation planes, in μC/cm²": {"r²SCAN+rVV10": 1.3, "r²SCAN": 1.5, "PBEsol": 1.3, "LDA": 0.5, "methods_agree_on_the_sign": "yes"}}, "r²SCAN+rVV10_structure_at_the_top_with_the_layers_changing_roles": {"cell_A": [[10.618, 0.0, 0.0], [0.0, 10.188, 0.0], [0.614, -0.016, 10.115]], "fractional_positions": {"Al": "0.9920 0.9855 0.0120; 0.2175 0.5153 0.2730", "Zr": "0.0143 0.9826 0.5274; 0.9915 0.2297 0.2520; 0.9967 0.2300 0.7709; 0.0071 0.4851 0.0237; 0.0166 0.4831 0.5186; 0.9938 0.7481 0.2566; 0.9816 0.7395 0.7604; 0.2378 0.0167 0.2713; 0.2570 0.0228 0.7603; 0.2617 0.2821 0.0463; 0.2642 0.2709 0.5257; 0.2344 0.5039 0.7731; 0.2636 0.7586 0.0360; 0.2630 0.7517 0.5157; 0.5055 0.9930 0.0299; 0.5106 0.9859 0.5277; 0.4965 0.2469 0.2766; 0.4840 0.2574 0.7855; 0.5103 0.4949 0.0347; 0.5191 0.4883 0.5306; 0.4891 0.7429 0.2731; 0.4808 0.7514 0.7746; 0.7382 0.9944 0.2688; 0.7333 0.9986 0.7657; 0.7600 0.2520 0.0216; 0.7695 0.2556 0.5213; 0.7445 0.5010 0.2649; 0.7373 0.4921 0.7689; 0.7594 0.7604 0.0224; 0.7637 0.7547 0.5213", "O": "0.1577 0.1388 0.1434; 0.0784 0.1103 0.3806; 0.1587 0.1207 0.6278; 0.0794 0.0720 0.8749; 0.1043 0.3821 0.1603; 0.1787 0.3935 0.4053; 0.1083 0.3653 0.6545; 0.1491 0.3693 0.9057; 0.1632 0.6205 0.1337; 0.0756 0.6083 0.3653; 0.1621 0.6096 0.6213; 0.0756 0.6150 0.8755; 0.0999 0.8776 0.1006; 0.1533 0.8686 0.3910; 0.1123 0.8673 0.6629; 0.4091 0.1516 0.1243; 0.3322 0.1367 0.3818; 0.4081 0.1304 0.6405; 0.3216 0.1609 0.8809; 0.3502 0.4124 0.1713; 0.4236 0.3589 0.4228; 0.3595 0.3851 0.6624; 0.3960 0.3936 0.9132; 0.4216 0.6630 0.1014; 0.3227 0.6354 0.3559; 0.4160 0.6410 0.6173; 0.3153 0.6577 0.8656; 0.3536 0.8946 0.1524; 0.4053 0.8722 0.4018; 0.3573 0.8818 0.6451; 0.3805 0.8954 0.8975; 0.6581 0.1072 0.1199; 0.5784 0.1003 0.3702; 0.6677 0.0989 0.6107; 0.5733 0.1044 0.8688; 0.6081 0.3652 0.1524; 0.6666 0.3690 0.4004; 0.6102 0.3561 0.6525; 0.6452 0.3635 0.9028; 0.6631 0.6075 0.1157; 0.5780 0.5978 0.3644; 0.6719 0.5982 0.6115; 0.5685 0.5994 0.8600; 0.6037 0.8662 0.1495; 0.6517 0.8622 0.3994; 0.6064 0.8588 0.6500; 0.6415 0.8661 0.8999; 0.9143 0.1206 0.1019; 0.8291 0.1397 0.3582; 0.9155 0.1335 0.6182; 0.8255 0.1410 0.8602; 0.8577 0.3702 0.1471; 0.9189 0.3672 0.3965; 0.8607 0.3799 0.6469; 0.9024 0.3742 0.8966; 0.9082 0.6315 0.1178; 0.8302 0.6444 0.3613; 0.9153 0.6376 0.6093; 0.8212 0.6415 0.8625; 0.8525 0.8729 0.1526; 0.9065 0.8784 0.3987; 0.8574 0.8783 0.6504; 0.9087 0.8748 0.9052"}}, "notes_on_the_results": {"doubts": ["In r²SCAN, the reversed state of the route with the layers changing roles relaxed to a structure nearer to the monoclinic phase. It ended 0.16 Å rms from the pure monoclinic phase, with 0 atoms over 0.7 Å from its sites, and 19% of the way to the tetragonal phase.", "In PET-MAD the free path passes through a structure 24 meV per formula unit below both polar states. The barrier that is given counts from the start, and the climb out of that structure is larger.", "The structure found as the free path's top lies no higher than an end of its path in PBEsol (12.1 meV per formula unit) and HSE06 (10.1 meV per formula unit), so it's no top there, and isn't given as a barrier."]}, "run_times": ["tighter r²SCAN+rVV10 relaxations of the phases in our DFT code, 6 runs (95 atoms): 53 to 109 s each on 8 vCPUs (AMD EPYC, Intel Xeon).", "one route's r²SCAN+rVV10 relaxations and elastic bands in our DFT code, with starts and steps from PET-MAD, 3 runs (95 atoms): 858 to 1,172 s each on 8 vCPUs (AMD EPYC, Intel Xeon).", "a search for paths with PET-MAD, and its r²SCAN+rVV10 saddles in our DFT code, 2 runs (95 atoms): 897 to 1,583 s each on 16 vCPUs (AMD EPYC, Intel Xeon).", "r²SCAN+rVV10 single points in our DFT code, with a search for lower electronic states and Bader charges (95 atoms): 2,281 s on 8 vCPUs (Intel Xeon).", "the phases, bands and saddle relaxed again in r²SCAN, in our DFT code, with steps from PET-MAD (95 atoms): 1,467 s on 8 vCPUs (Intel Xeon).", "tighter r²SCAN relaxations of the phases in our DFT code (95 atoms): 340 s on 8 vCPUs (Intel Xeon).", "r²SCAN single points in our DFT code, with a search for lower electronic states (95 atoms): 346 s on 8 vCPUs (AMD EPYC).", "the phases, bands and saddle relaxed again in PBEsol, in our DFT code, with steps from PET-MAD (95 atoms): 1,136 s on 8 vCPUs (Intel Xeon).", "tighter PBEsol relaxations of the phases in our DFT code (95 atoms): 503 s on 8 vCPUs (Intel Xeon).", "PBEsol single points in our DFT code, with a search for lower electronic states (95 atoms): 175 s on 8 vCPUs (AMD EPYC).", "the phases, bands and saddle relaxed again in LDA, in our DFT code, with steps from PET-MAD (95 atoms): 1,745 s on 8 vCPUs (Intel Xeon).", "tighter LDA relaxations of the phases in our DFT code (95 atoms): 197 s on 8 vCPUs (AMD EPYC).", "LDA single points in our DFT code, with a search for lower electronic states (95 atoms): 126 s on 8 vCPUs (AMD EPYC 9755).", "HSE06 single points in our DFT code, with a search for lower electronic states (95 atoms): 2,793 s on 16 vCPUs (Intel Xeon).", "r²SCAN+rVV10 single points in our DFT code, with a search for lower electronic states and Berry phases (95 atoms): 1,408 s on 8 vCPUs (Intel Xeon).", "r²SCAN single points in our DFT code, with a search for lower electronic states and Berry phases (95 atoms): 739 s on 8 vCPUs (Intel Xeon).", "PBEsol single points in our DFT code, with a search for lower electronic states and Berry phases (95 atoms): 321 s on 8 vCPUs (Intel Xeon).", "LDA single points in our DFT code, with a search for lower electronic states and Berry phases (95 atoms): 300 s on 8 vCPUs (Intel Xeon).", "HSE06 single points in our DFT code, with a search for lower electronic states, 2 runs (95 atoms): 14 to 66 s each on one H100."]}